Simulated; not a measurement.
{"formula": "Na2CaUF8", "space_group": "I-4m2", "property": "vacancy", "of": {"defect": "Ca vacancy", "charge": 0}, "method": {"name": "r²SCAN+U (U = 1 eV on uranium) supercell, relaxed in a fixed cell", "program": "dft"}, "notes": ["It is in a ferromagnetic supercell of 72 atoms that repeats every 10.3 Å.", "In the compound the chemical potential of Ca is at most its element's, and wherever it is lower, the vacancy costs less by as much.", "Only the neutral defect was calculated, though in a crystal with a gap a charged one may cost less.", "The values leave out spin–orbit coupling.", "The remaining notes are on the crystal's structure and ground state.", "The ground state's moments on uranium are the spins alone, without the orbital moments that spin–orbit coupling brings. The real moments on uranium, and their order, may be quite different, or they may vanish.", "An order of f orbitals can distort a crystal far more here than it really does.", "In our tests on UO₂, CeO₂ and CeF₃, the gap in r²SCAN+U was about 1 to 3 eV too narrow (against the measured gaps in Chen and Kaltsoyannis, J. Phys. Chem. C 126, 11426, 2022; Lukens et al., Chemical Science, 2023; and Itoh et al., Journal of Luminescence, 2009).", "With spin–orbit coupling a gap in r²SCAN+U is usually too narrow, so it needn't be nearer the real one than the gap without.", "r²SCAN+U can choose the wrong magnetic order, or give one to a crystal that really has none."], "caution": "The crystal's structure or ground state is in some doubt; see the notes after the results.", "values": {"formation_energy_with_its_atom_put_in_its_element_eV": 8.44, "element_as": "fcc Ca (space group Fm-3m)", "change_of_net_moment_muB": -2.0}, "structure": {"cell": {"a": 5.473, "c": 10.9}, "sites": [["Na", "2a", 0, 0, 0], ["Na", "2c", 0, 0.5, 0.25], ["Ca", "2b", 0, 0, 0.5], ["U", "2d", 0, 0.5, 0.75], ["F", "16j", 0.2363, 0.2551, 0.6275]], "relaxed_in": "r²SCAN+U (U = 1 eV on uranium)", "starting_structure": "a calculated one from the Alexandria database"}, "ground_state": {"method": "r²SCAN+U", "program": "dft", "energy_above_hull_meV_per_atom": 9, "magnetic_order": "ferromagnetic", "kind_of_order_is_decided_in_this_method": false}, "notes_on_the_results": {"notes": ["Relaxing moves the nearest atoms: 8 F by 0.23 Å outwards on average.", "The crystal's gap in r²SCAN+U is 1.92 eV, and the vacancy leaves 2.0 empty states in it, about 1.1 eV above the valence band, and 9.0 empty states in it, about 1.5 eV above the valence band, and 2.0 holes in the valence band or near it. Further empty levels lie down to about 0.2 eV under the conduction band.", "If Ca's charge in the crystal is +2, as was assumed, its vacancy leaves two holes. A U can hold them on single atoms, so relaxations were started with them on chosen atoms, and with none chosen. In the lowest, they go partly to 1 uranium at 3.8 Å and 3 uranium at 3.9 Å from the empty site. The moment within those atoms' spheres is 1.1 to 1.3 μB, against 1.7 in the crystal. Of the three starts, two ended in that state. The start on 1 uranium at 3.8 Å and 1 uranium at 6.6 Å didn't finish, and might be lower. No start put a lone hole on a single anion. Other placements may be lower.", "The vacancy is set against the supercell relaxed without it, which lies 0.03 eV above the undistorted crystal. A learned potential (PET-OMat) gave DFT its first guess, and found no other low minimum by pushing the atoms around this vacancy. Two further starting structures for DFT had a new bond between two of the vacancy's anions. Those gave no clearly lower form.", "The remaining notes are on the crystal's structure and ground state.", "The magnetic order is undecided, since the lowest states are too close to rank with confidence.", "An order of the f orbitals strains the crystal by up to 1.1% and shifts atoms by up to 0.03 Å, which is averaged out in the structure that is given."]}, "run_times": {"this_property": ["The learned potential PET-OMat, relaxations of a supercell with a vacancy (71 atoms, 1 defect position): 51 s on 16 vCPUs (AMD EPYC).", "r²SCAN+U relaxation in a fixed cell, with its SCF unconverged, 9 runs (71 atoms, 9 k-points, spin-polarised): from 5.4 min to 29 min (1 step) on 16 vCPUs, summing to 2.1 h.", "r²SCAN+U relaxation in a fixed cell, 6 runs (71 atoms, 9 k-points, spin-polarised): from 31 min (5 steps) to 2.2 h (9 steps) on 32 vCPUs (Intel Xeon), summing to 8.5 h.", "r²SCAN+U relaxation in a fixed cell (72 atoms, 9 k-points, spin-polarised, 7 steps): 24 min on 16 vCPUs (Intel Xeon).", "r²SCAN+U single point (12 atoms, 54 k-points, spin-polarised): 60 s on 4 vCPUs (Intel Xeon).", "r²SCAN+U single point, 2 runs (spin-polarised): 22 s (12 atoms, 162 k-points) and 26 min (71 atoms, 3×3×3 k-mesh) on 16 vCPUs (Intel Xeon).", "r²SCAN+U single point (72 atoms, 3×3×3 k-mesh, spin-polarised): 25 min on 32 vCPUs (Intel Xeon).", "Together these used 331 vCPU-hours.", "Its runs, timed or not, include those on the perfect crystal, but not any shared ones behind its element's energy."]}}